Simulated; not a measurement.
{"formula": "CaY3Sb4", "space_group": "P2/c", "property": "plasma frequency and Fermi velocity", "method": {"name": "r²SCAN+rVV10", "program": "The DFT code and BoltzTraP2 26.3.1", "known_error": "In our tests on 28 metals, its plasma frequencies missed the measured ones by 13% in the median and were mostly too high, most of all in the magnets Fe and FeSn, at 1.7 and 2.6 times the measured."}, "notes": ["BoltzTraP2 interpolated the bands from 370 irreducible k-points. The sums over the Fermi surface are at 300 K, without spin–orbit coupling. The plasma frequency is Drude's, unscreened. All electrons are taken to have one mean free path λ, which isn't calculated. Correlations that make electrons heavier are left out."], "values": {"plasma_frequency_eV": 2.73, "rms_fermi_velocity_1e5_m_per_s": 5.16, "resistivity_times_mean_free_path_1e-16_ohm_m2": 37.1, "lowest_plasma_frequency_eV": 2.38, "highest_plasma_frequency_eV": 2.98, "resistivity_times_mean_free_path_along_best_axis_1e-16_ohm_m2": 31.5, "resistivity_times_mean_free_path_along_worst_axis_1e-16_ohm_m2": 51.6}, "structure": {"cell": {"a": 7.642, "b": 8.807, "c": 7.599, "beta": 109.53}, "sites": [["Ca", "2e", 0, 0.1235, 0.25], ["Y", "2e", 0, 0.6264, 0.25], ["Y", "2f", 0.5, 0.3744, 0.25], ["Y", "2f", 0.5, 0.876, 0.25], ["Sb", "4g", 0.2519, 0.3782, 0.503], ["Sb", "4g", 0.2568, 0.1287, 0.9996]], "relaxed_in": "r²SCAN+rVV10", "starting_structure": "a calculated one from the Alexandria database"}, "ground_state": {"method": "r²SCAN+rVV10", "program": "dft", "energy_above_hull_meV_per_atom": 43, "magnetic_order": "none"}, "notes_on_the_results": {"notes": ["The plasma frequency is 2.98 eV at 6° from the normal to the ab plane, 2.79 at 6° from a and 2.38 along b, with a root mean square of 2.73. On their own k-mesh, these sums have 0.32 states per eV and atom at the Fermi level.", "The resistivity times λ is 31.5 × 10⁻¹⁶ Ω m² along c, 33.7 normal to the bc plane and 51.6 along b, with a harmonic mean of 37.1."]}, "run_times": {"this_property": ["r²SCAN+rVV10 single point with band energies, 5 runs (16 atoms, 120 k-points): from 25 s (bands at 370 k-points) to 73 s (bands at 320 k-points) on 16 vCPUs, summing to 3.5 min.", "BoltzTraP2, band interpolation and Boltzmann transport, 3 runs (16 atoms, 8 bands): from 5 s (55 irreducible k-points) to 6 s (370 irreducible k-points) on 4 vCPUs (AMD EPYC), summing to 16 s.", "Together these used 58 vCPU-minutes."]}}